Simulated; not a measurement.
{"property": "binding of a point defect to a dislocation", "host": "InP", "host_structure": "zinc-blende", "dislocation": "90° Shockley partial", "burgers_vector": "1/6⟨112⟩, 2.41 Å long", "line": "⟨110⟩", "glide_plane": "{111}", "core": "P core", "form": "glide set, with the double-period reconstruction", "defect": "Cr in place of In", "series": ["Substitutes for In, and its vacancy, at the 90° Shockley partial (P core; double period) in InP, by defect", "Cr in place of In at the dislocations of InP, by dislocation"], "definition": "The defect's energy in the perfect crystal less that at its best place found at the core, each over the same cell without it, so that a positive value means attraction. The defect is defined by the atoms added and removed, and may take any shape. The main value has the Fermi level at the middle of each method's own gap, and on each side the charge that HSE06 makes stable there, among those found. The cores' own bands keep their filling.", "cell": "A periodic cell of 576 atoms, 16.7 Å long along the line, has two straight dislocations of opposite sign, joined by a ribbon of intrinsic stacking fault. Each lies 20 Å from the nearest other, and the cell was strained to cancel its mean stress, except along the line. The two cores are chemically unlike, and can carry opposite charges, which shifts each one's electrostatic potential. One dislocation takes the defect.", "method": "Plane-wave PAW DFT in our DFT code, at 0 K, with no vibrations or spin–orbit coupling. Every run has a cutoff of 330 eV (the middle of its fade, and below the program's default for many elements) and Gaussian smearing of 0.01 eV. r²SCAN relaxed the structures, at its own lattice. The values in HSE06 and a dielectric-dependent r²SCAN hybrid (10.3% exact exchange, which is 1/ε∞ in r²SCAN) are single points on those. Each supercell's energy follows our DFT code's search for lower electronic states, magnetic ones included. The reference is a perfect supercell of 576 atoms with the same length along the line. Forces are under 0.02 eV/Å, at the k-point (¼, ¼, ¼). Charged cells have Kumagai and Oba's correction, with r²SCAN's static permittivity (a mean of 12.7), and the two cells are aligned by the potential at the atoms farthest from the cores. A charge counts only where our own test finds its carriers bound to the defect, and not spread through the cell or along a core. A carrier that only a hybrid's own relaxation would trap is missed.", "search": "At the core the learned potential PET-OMat made 65 relaxations, from unlike sites and from random leaps. At each charge of the main search another learned potential relaxed 45 starts. DFT relaxed 16 structures: the lowest of those and some sites picked for their strain or bonding, and at other charges its own lowest and some with a bond opened. The perfect crystal was searched likewise, with 4 in DFT.", "known_errors": "This kind of calculation missed its small check against measurements. In Si, r²SCAN binds neutral O 44% and neutral B 90% more strongly than measured, and neutral Au 53% more weakly, though measurements average over sites. A weaker check of sites, mostly against images of nitride alloys, passed with 9 of 10: in eight cases in GaN, AlN and diamond (four from one experiment) r²SCAN puts the solute on the observed side of the core, as its size alone would, and in GaN it picks the dislocation that gathers more Al, but not the one that gathers more Mg. Binding energies in other hosts, and the charge levels, are unchecked. In 15 repeats, a cell with 1.8 times the atoms changed r²SCAN's binding by 0.025 eV (3%) on average, and by up to 0.08 eV (20%) for a charged dopant in GaAs. In 5, a longer line changed it by 0.016 eV (1%) on average. In 29 random cases, two searches from different seeds, one twice as wide and neither with exchanges of atoms, gave main values within 0.05 eV in 25. For a vacancy and an interstitial in SiC they differed by 0.6 and 0.7 eV (19 and 66%). In 6 cases the energy at some charge differed by over 0.1 eV, so the other charges and the levels are less sure. On 67 bindings in 14 semiconductors, r²SCAN in VASP differed by 0.024 eV (2%) on average, and at most by 0.18 eV (43%), for Cu in InP. That leaves out five in which VASP ended in another spin state, and those in which it gave no value. In 58 tests of r²SCAN, PBEsol and RPBE on small cells, these settings gave forces within 0.5% of those at 600 eV with the default cores.", "doubts": ["A charged defect's binding here includes the electrostatic potential of a charged line, which depends on the distance to the other core, and in a real crystal on its screening."], "charge": {"at_the_core": -1, "in_the_perfect_crystal": 0}, "binding_energy_eV": {"r²SCAN": 0.66, "HSE06": 0.94, "dielectric-dependent r²SCAN hybrid": 0.84}, "agreement": "All find attraction. They span 0.28 eV, or 34% of their mean size.", "by_charge": {"+1": {"r²SCAN at the core": "leaves holes in a band", "r²SCAN in the perfect crystal": "4 P at 2.34 Å, 2.0 μB"}, "0": {"r²SCAN at the core": "4 P at 2.33–2.47 Å, 3.0 μB", "r²SCAN in the perfect crystal": "4 P at 2.39–2.41 Å, 3.0 μB", "binding_eV": {"r²SCAN": 0.58, "HSE06": 0.63}}, "−1": {"r²SCAN at the core": "4 P at 2.41–2.57 Å, 4.0 μB", "r²SCAN in the perfect crystal": "4 P at 2.41–2.45 Å, 4.0 μB", "binding_eV": {"r²SCAN": 0.99, "HSE06": 1.05}}, "−2": {"r²SCAN at the core": "4 P at 2.46–2.51 Å, 5.0 μB, but not stable while the clean core is neutral, so the core itself may hold these carriers", "r²SCAN in the perfect crystal": "4 P at 2.43 Å, 5.0 μB, and metastable, as freeing carriers to a band gains 0.40 eV"}}, "charge_levels": {"about": "Transitions between the charges that count, in eV above the perfect crystal's valence edge, so with no shallow, hydrogen-like ones. HSE06 has only the charges that r²SCAN makes stable, or nearly so, in or near its gap, at the core or in the crystal. The core's are given only within the window in which the clean core stays neutral, as judged by the clean array's bands and by opening a bond to trap two carriers. Here it's narrowed by a deeper trap, which separate runs found by relaxing a guest's charged form without the guest.", "r²SCAN": {"crystal's_gap": 1.03, "in_the_perfect_crystal": {"+1/0": 0.33, "0/−1": 0.84}, "window": [0.49, 0.97], "at_the_core": "none found", "binding_eV_with_the_Fermi_level_at_the_window's_ends": [0.64, 0.99]}, "HSE06": {"crystal's_gap": 1.36, "in_the_perfect_crystal": {"+1/0": 0.22, "0/−1": 0.8}, "window": [0.55, 1.23], "at_the_core": "none found", "binding_eV_with_the_Fermi_level_at_the_window's_ends": [0.81, 1.05]}}, "by_place": {"about": "r²SCAN's binding at each unlike place that it relaxed, with the charge 0 there and in the perfect crystal. It leaves out 3 where the defect didn't hold that charge or the other dislocation changed, which may be lower.", "columns": ["x from the core's middle (Å)", "y", "the clean site's volume (% over the crystal's)", "nearest atoms", "binding (eV)"], "rows": [[0.0, -2.5, -0.1, "4 P at 2.33–2.47 Å", 0.58], [-3.5, -2.5, -3.3, "4 P at 2.35–2.40 Å", 0.37], [-2.2, -6.1, -3.4, "4 P at 2.34–2.37 Å", 0.28], [-12.0, -9.3, 0.0, "4 P at 2.39–2.40 Å", 0.04, "between the dislocations"]]}, "structures_in_r²SCAN": {"about": "Of the main states. Atoms are given in Å from the guest, with z along the line, and at the core y normal to {111}. The crystal's nearest neighbours are 2.56 Å apart. A Löwdin charge depends on its basis, and suits only a comparison of the two places.", "clean_core": {"period_ang": 8.35, "in_8.35_ang_of_line": {"rings_of_3_4_5_or_7_atoms": {"5": 4, "7": 8}, "atoms_without_their_four_usual_neighbours": {"P bonded to 3 In and 1 P": 4}}, "shortest_and_longest_bonds_ang": {"In–P": [2.49, 2.71], "P–P": [2.24, 2.24]}, "least_and_greatest_bond_angle_deg": [92, 133]}, "at_the_core": {"ang_from_the_core's_middle": 1.0, "side": "away from the extra half-plane (stretched)", "clean_site's_Voronoi_volume_percent_over_the_crystal's": 4.4, "clean_site's_neighbours": {"P": 4}, "electron's_potential_energy_at_the_clean_site_over_the_far_atoms'_eV": -0.52, "nearest_atoms": "4 P at 2.41–2.57 Å", "ang_off_its_site": 0.07, "host_atoms_that_moved_over_0.3_bonds": 0, "Lowdin_charge_e": 0.85, "moment_added_to_the_cell_muB": 4.0, "guest's_Hirshfeld_moment_muB": 3.64, "charge_correction_eV": 0.05, "atoms": ["Cr 0.00 0.00 0.00", "P 1.38 -0.88 -1.77", "P -2.17 -0.95 -0.62", "P 0.73 2.34 -0.41", "P -0.23 -0.88 2.41", "In -0.49 3.31 1.62", "P 3.48 -0.95 -0.93", "In -3.50 0.01 1.34", "In 0.48 -3.37 1.81", "P -2.27 -1.01 3.32", "In 0.73 -3.37 -2.37", "In -0.47 3.34 -2.48", "In -3.19 0.00 -2.73", "P -3.01 2.55 1.51", "In 1.39 0.06 4.14", "In 1.43 0.09 -4.21", "In -2.81 -3.41 -0.56"]}, "in_the_perfect_crystal": {"nearest_atoms": "4 P at 2.39–2.41 Å", "ang_off_its_site": 0.08, "host_atoms_that_moved_over_0.3_bonds": 0, "Lowdin_charge_e": 0.93, "moment_added_to_the_cell_muB": 3.0, "guest's_Hirshfeld_moment_muB": 2.98, "relaxation_volume_from_the_cell's_pressure_ang3": -12.3, "atoms": ["Cr 0.00 0.00 0.00", "P 1.03 -0.73 -2.03", "P -0.07 2.38 -0.12", "P -2.27 -0.73 -0.11", "P 1.12 -0.81 1.97", "In 3.55 0.01 2.04", "In 3.50 0.03 -2.11", "In 1.14 -3.32 -2.11", "In -1.23 3.37 1.98", "In 2.32 3.37 -0.07", "In -3.59 0.03 1.98", "In -2.41 -3.32 -0.06", "In 1.17 -3.36 2.04", "In -0.03 0.01 4.11", "In -3.63 0.03 -2.15", "In -0.06 0.04 -4.22", "In -1.25 3.41 -2.16"]}}, "run_times": ["r²SCAN relaxation of the host alone in the dipole's cell, with a search for lower electronic states, in our DFT code (576 atoms): 53 s on one H100.", "a search of a defect's sites and shapes, with the learned potential PET-OMat, 2 runs (576 atoms): 132 to 186 s each on 16 vCPUs (AMD EPYC).", "r²SCAN relaxation of the defect in the dipole's cell, with a search for lower electronic states, in our DFT code, 16 runs (576 atoms): 90 to 249 s each on one H100.", "relaxations with a learned potential, and not DFT, 8 runs (576 atoms): 2 to 9 s each on one shared H100.", "HSE06 single point of the defect in the dipole's cell, with a search for lower electronic states, in our DFT code, 4 runs (576 atoms): 388 to 446 s each on one H100.", "HSE06 single point of the host alone in the dipole's cell, with a search for lower electronic states, in our DFT code (576 atoms): 114 s on one H100.", "r²SCAN relaxation of carriers that the clean core traps, in the dipole's cell, with a search for lower electronic states, in our DFT code (576 atoms): 789 s on one H100.", "r²SCAN relaxation of carriers that the clean core traps, in the dipole's cell, with a search for lower electronic states, in our DFT code (576 atoms): 63 s on one H200.", "HSE06 single point of carriers that the clean core traps, in the dipole's cell, with a search for lower electronic states, in our DFT code (576 atoms): 121 s on one H100.", "dielectric-dependent r²SCAN hybrid single point of the defect in the dipole's cell, with a search for lower electronic states, in our DFT code (576 atoms): 518 s on one H100.", "dielectric-dependent r²SCAN hybrid single point of the host alone in the dipole's cell, with a search for lower electronic states, in our DFT code (576 atoms): 139 s on one H200.", "r²SCAN relaxation of the host alone in the perfect supercell, with a search for lower electronic states, in our DFT code (576 atoms): 46 s on one H100.", "r²SCAN relaxation of the defect in the perfect supercell, with a search for lower electronic states, in our DFT code, 4 runs (576 atoms): 89 to 228 s each on one H100.", "HSE06 single point of the defect in the perfect supercell, with a search for lower electronic states, in our DFT code, 3 runs (576 atoms): 152 to 721 s each on one H100.", "HSE06 single point of the host alone in the perfect supercell, with a search for lower electronic states, in our DFT code (576 atoms): 111 s on one H200.", "dielectric-dependent r²SCAN hybrid single point of the defect in the perfect supercell, with a search for lower electronic states, in our DFT code (576 atoms): 572 s on one H100.", "dielectric-dependent r²SCAN hybrid single point of the host alone in the perfect supercell, with a search for lower electronic states, in our DFT code (576 atoms): 148 s on one H200."]}